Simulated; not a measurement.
{"formula": "AgTeCl", "space_group": "C2/m", "property": "orbital make-up of the electronic states", "method": {"name": "r²SCAN+rVV10, with Löwdin's projections of the states", "program": "our DFT code", "known_error": "In our tests on 61 crystals, our DFT code and VASP agreed within 0.05 eV on a centre and 1 point on a share nine times in ten, but another choice of orbitals often changes a share by 10 to 60% of itself, and typically moves a centre by 0.1 eV, or by 0.3 for an early metal's d and 0.7 for a metal's p."}, "notes": ["Our DFT code projects the states on free atoms' orbitals, made orthogonal by Löwdin's method, and our own script averages over energy, so counts and shares are approximate.", "A shell's centre is the mean energy of the middle 80% of its filled states, over all its element's atoms, and its marks are the means around their 10% and 90% points. Its count includes its share of the bonds, so a formally empty shell has one too.", "Energies are from the Fermi level, and states are counted down to −12 eV, or −17 for Te 5s, Te 5p and Cl 3p. A shell may have gaps between its marks, so its centre is a mean and needn't be a level. Weight in a distant band can pull a mark far out, and the centre too.", "Densities of states are of both spins, and are converged to about 5%, except beside narrow peaks and in dips. Those at the Fermi level are averaged over about 0.1 eV, so beside a steep edge they take in its tail.", "The rest of the states lies in shells that aren't named, such as most elements' outer s, or in no orbital, as between the atoms. Most metals' empty p shells aren't projected on, so their neighbours' counts and shares take in part of that weight.", "These states are calculated without spin–orbit coupling, which would split Te 5p."], "values": {"filled_shells": {"Ag 4d": {"electrons_per_atom": 9.7, "centre_eV": -4.19, "lower_mark_eV": -5.4, "upper_mark_eV": -2.7}, "Te 5s": {"electrons_per_atom": 1.9, "centre_eV": -11.56, "lower_mark_eV": -13.0, "upper_mark_eV": -7.1}, "Te 5p": {"electrons_per_atom": 4.0, "centre_eV": -3.18, "lower_mark_eV": -5.9, "upper_mark_eV": -0.8}, "Cl 3p": {"electrons_per_atom": 5.6, "centre_eV": -3.41, "lower_mark_eV": -5.4, "upper_mark_eV": -1.8}}, "states_at_the_fermi_level_per_eV_per_atom": 0.34, "mean_states_per_eV_per_atom_in_ranges_from_the_fermi_level": {"−1.5 to 0 eV": 0.27, "−0.3 to 0 eV": 0.27, "0 to 0.3 eV": 0.36, "0 to 1.5 eV": 0.22}, "shares_at_the_fermi_level_percent": {"Te 5p": 63, "Ag 4d": 18, "Cl 3p": 15, "Te 5s": 1, "the rest": 4}, "states_at_the_fermi_level_per_eV_per_atom_of_its_element": {"Ag 4d": 0.18, "Te 5s": 0.006, "Te 5p": 0.65, "Cl 3p": 0.15}}, "structure": {"cell": {"a": 8.987, "b": 7.761, "c": 4.968, "beta": 94.73}, "sites": [["Ag", "4g", 0, 0.2368, 0], ["Te", "4i", 0.3925, 0, 0.2936], ["Cl", "4i", 0.1412, 0, 0.7764]], "relaxed_in": "r²SCAN+rVV10", "starting_structure": "a calculated one from the Alexandria database"}, "ground_state": {"method": "r²SCAN+rVV10", "program": "our DFT code", "energy_above_hull_meV_per_atom": 110, "magnetic_order": "none"}, "notes_on_the_results": {"notes": ["Within 1.5 eV of the Fermi level the density of states, per eV and atom and averaged over about 0.1 eV, is highest (0.52) at the lower end of that range. Within 1.5 eV of the Fermi level it is lowest (0.001) at the upper end of that range."]}, "run_times": {"this_property": ["Our DFT code, r²SCAN+rVV10 single point with density of states (6 atoms, 252 k-points, 1,573-point k-mesh for the density of states): 29 s on 16 vCPUs (Intel Xeon)."]}}